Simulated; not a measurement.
{"formula": "Cs3Na3CdCl8", "space_group": "R-3m", "property": "band gap", "method": {"name": "HSE06, without phonons or spin–orbit coupling, but for the values that name the coupling", "program": "dft"}, "notes": ["Coordinates of k are in the reciprocal axes of the conventional cell."], "structure": {"cell": {"a": 8.229, "c": 23.535}, "sites": [["Cs", "9d", 0.5, 0, 0.5], ["Na", "9e", 0.5, 0, 0], ["Cd", "3a", 0, 0, 0], ["Cl", "6c", 0, 0, 0.2692], ["Cl", "18h", 0.1571, 0.8429, 0.0616]], "relaxed_in": "r²SCAN+rVV10", "starting_structure": "a calculated one from the Alexandria database"}, "values": {"band_gap_eV": 5.36, "gap_type": "indirect", "valence_top_at": "zone-boundary point k = (0, 0.5, 1)", "conduction_bottom_at": "Γ", "least_direct_gap_eV": 5.4, "least_direct_gap_at": "Γ", "band_gap_with_spin_orbit_eV": 5.35}, "ground_state": {"method": "r²SCAN+rVV10", "program": "dft", "energy_above_hull_meV_per_atom": 69, "band_gap_eV": 4.54, "magnetic_order": "none"}, "notes_on_the_results": {"notes": ["The gap with spin–orbit coupling is HSE06's, less the 0.01 eV that the coupling takes from the gap in r²SCAN on this structure."], "on_the_method": {"known_error": "In our tests on ten ionic halides to which it gave 4 to 6 eV, HSE06 was 1.1 to 2.6 eV narrower than the measured band gap."}}, "run_times": {"this_property": ["HSE06 single point with band energies (15 atoms, 16 k-points, bands at 2 k-points): 21 s on 16 vCPUs (Intel Xeon).", "r²SCAN single point, 2 runs (15 atoms): 10 s (25 k-points) and 34 s (108 k-points) on 4 vCPUs (Intel Xeon).", "r²SCAN single point with band energies (15 atoms, 25 k-points, bands at 35 k-points): 10 s on 16 vCPUs (Intel Xeon).", "r²SCAN single point with band energies (15 atoms, 25 k-points, bands at 19 k-points): 16 s on 4 vCPUs (Intel Xeon).", "r²SCAN+SOC single point with band energies (15 atoms, 25 k-points, with a search for the band edges over many further k-points): 28 s on 16 vCPUs (Intel Xeon).", "Together these used 20 vCPU-minutes.", "Of these, the runs added for a study of the band edges with spin–orbit coupling (methods run: r²SCAN, r²SCAN+SOC) used 14 vCPU-minutes.", "A calculation may also rest on runs that weren't added for it."]}}